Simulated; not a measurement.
{"material": "amorphous Co₄₂Fe₃₈B₂₀", "nominal_atomic_percent": {"B": 20.0, "Co": 42.0, "Fe": 38.0}, "how_its_cells_were_made": "The learned potential PET-OMat-S 1.0 cooled 4 melts of about 100 atoms (starting temperature 2600 to 2800 K) at 71 to 77 K/ps, with its pressure corrected to DFT's, to 45% of their starting temperature, and then to 300 K in a few ps. VASP, in r²SCAN at one k-point, with collinear spin from a ferromagnetic start, then relaxed each glass's atoms and volume at 0 K. So fast a quench leaves more disorder than a real glass has, and the composition may really crystallise or unmix.", "cell": "Number 2 of 4. One cell's values scatter about the glass's.", "atoms_in_the_cell": {"B": 20, "Co": 42, "Fe": 38}, "structure": {"method": "A learned potential's quench, relaxed in r²SCAN by VASP.", "cubic_cell_side_angstrom": 10.057, "positions_angstrom": {"B": [[5.67, 0.76, 3.21], [2.93, 7.54, 6.63], [4.78, 0.58, 8.3], [1.32, 8.2, 3.13], [6.62, 8.87, 5.62], [5.36, 5.96, 2.75], [4.67, 7.5, 2.93], [1.92, 4.93, 1.18], [5.61, 6.05, 7.06], [9.6, 5.52, 5.16], [8.13, 6.77, 8.85], [7.63, 9.36, 1.66], [1.54, 2.39, 7.06], [1.06, 8.08, 1.39], [6.81, 4.27, 7.89], [5.39, 2.11, 5.43], [0.86, 1.15, 0.01], [3.42, 8.23, 9.74], [3.3, 9.1, 5.7], [4.04, 0.22, 2.57]], "Co": [[0.92, 6.28, 2.32], [2.58, 1.26, 1.58], [0.34, 7.25, 4.6], [6.6, 9.72, 7.54], [0.2, 3.73, 3.69], [4.95, 6.97, 0.83], [3.06, 7.35, 4.5], [8.35, 3.6, 4.88], [1.66, 9.34, 9.97], [7.28, 1.26, 1.85], [6.85, 5.03, 3.7], [3.89, 1.63, 4.09], [1.35, 1.67, 3.83], [3.87, 2.5, 6.75], [9.89, 4.55, 1.0], [2.45, 9.7, 3.91], [2.22, 3.32, 5.31], [7.32, 8.06, 0.21], [8.72, 9.25, 6.26], [3.39, 5.83, 2.46], [8.43, 1.0, 8.07], [1.62, 6.04, 6.52], [4.87, 8.0, 6.5], [9.1, 0.01, 0.43], [1.29, 8.67, 6.16], [4.85, 4.34, 8.04], [8.22, 3.06, 7.23], [2.47, 3.47, 2.63], [8.05, 7.36, 4.79], [5.6, 9.3, 1.74], [5.58, 4.32, 1.67], [2.27, 0.86, 5.97], [3.66, 6.57, 8.33], [8.51, 2.35, 10.05], [8.93, 8.68, 8.55], [4.77, 0.37, 6.22], [8.63, 4.82, 8.86], [8.92, 5.69, 3.13], [3.13, 8.5, 1.92], [4.04, 0.07, 0.12], [7.1, 7.49, 7.22], [6.36, 2.6, 3.78]], "Fe": [[1.04, 5.29, 9.09], [9.54, 6.83, 7.12], [1.99, 3.14, 0.2], [4.39, 2.43, 9.45], [9.19, 8.17, 2.37], [0.58, 0.19, 7.85], [6.85, 7.47, 2.69], [7.97, 3.53, 2.13], [2.31, 6.78, 0.43], [9.9, 1.74, 5.93], [4.93, 2.07, 1.72], [7.33, 1.15, 5.62], [9.73, 7.04, 0.13], [6.57, 3.46, 9.84], [6.09, 2.12, 7.6], [3.22, 9.27, 7.86], [1.46, 7.7, 8.34], [0.16, 2.28, 1.69], [1.82, 5.31, 4.27], [6.01, 4.02, 5.88], [2.5, 1.38, 8.64], [5.69, 6.57, 4.9], [4.39, 4.1, 3.93], [7.6, 5.77, 1.0], [6.56, 0.54, 9.79], [6.22, 5.97, 9.07], [7.79, 5.43, 6.37], [0.72, 10.01, 2.08], [9.98, 9.62, 4.36], [3.79, 4.82, 0.1], [0.17, 4.17, 6.65], [3.83, 5.37, 6.07], [0.24, 2.75, 8.64], [2.54, 4.03, 7.89], [8.85, 1.6, 3.59], [4.94, 9.12, 4.19], [5.33, 8.45, 9.0], [7.38, 9.61, 3.76]]}}, "density": {"method": "The volume that VASP's r²SCAN gave after the learned potential's quench.", "known_error": "Against 31 measured amorphous metals it was 3% high on average, and its root-mean-square error in a change was 9%.", "g_per_cm3": 7.86}}